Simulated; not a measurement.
{"formula": "Ti5TaIr6", "space_group": "Immm", "property": "orbital make-up of the electronic states", "method": {"name": "r²SCAN, with Löwdin's projections of the states", "program": "our DFT code", "known_error": "In our tests on 61 crystals, our DFT code and VASP agreed within 0.05 eV on a centre and 1 point on a share nine times in ten, but another choice of orbitals often changes a share by 10 to 60% of itself, and typically moves a centre by 0.1 eV, or by 0.3 for an early metal's d and 0.7 for a metal's p."}, "notes": ["Our DFT code projects the states on free atoms' orbitals, made orthogonal by Löwdin's method, and our own script averages over energy, so counts and shares are approximate.", "A shell's centre is the mean energy of the middle 80% of its filled states, over all its element's atoms, and its marks are the means around their 10% and 90% points. Its count includes its share of the bonds, so a formally empty shell has one too.", "Energies are from the Fermi level, and states are counted down to −12 eV, or −17 for Ti 3d and Ta 5d. A shell may have gaps between its marks, so its centre is a mean and needn't be a level. Weight in a distant band can pull a mark far out, and the centre too.", "Densities of states are of both spins, and are converged to about 5%, except beside narrow peaks and in dips. Those at the Fermi level are averaged over about 0.1 eV, so beside a steep edge they take in its tail.", "The rest of the states lies in shells that aren't named, such as most elements' outer s, or in no orbital, as between the atoms. Most metals' empty p shells aren't projected on, so their neighbours' counts and shares take in part of that weight.", "These states are calculated without spin–orbit coupling, which would split Ir 5d and Ta 5d."], "structure": {"cell": {"a": 4.191, "b": 7.008, "c": 12.238}, "sites": [["Ti", "2a", 0, 0, 0], ["Ti", "4i", 0, 0, 0.3533], ["Ti", "4j", 0.5, 0, 0.1843], ["Ta", "2d", 0.5, 0, 0.5], ["Ir", "4h", 0, 0.2835, 0.5], ["Ir", "8l", 0, 0.2293, 0.1676]], "relaxed_in": "r²SCAN", "starting_structure": "a calculated one from the Alexandria database"}, "values": {"filled_shells": {"Ti 3d": {"electrons_per_atom": 2.8, "centre_eV": -2.69, "lower_mark_eV": -5.3, "upper_mark_eV": -0.3}, "Ta 5d": {"electrons_per_atom": 4.1, "centre_eV": -2.6, "lower_mark_eV": -5.4, "upper_mark_eV": -0.3}, "Ir 5d": {"electrons_per_atom": 7.9, "centre_eV": -3.48, "lower_mark_eV": -5.3, "upper_mark_eV": -1.6}}, "states_at_the_fermi_level_per_eV_per_atom": 0.57, "mean_states_per_eV_per_atom_in_ranges_from_the_fermi_level": {"−1.5 to 0 eV": 0.67, "−0.3 to 0 eV": 0.77, "0 to 0.3 eV": 0.47, "0 to 1.5 eV": 0.86}, "shares_at_the_fermi_level_percent": {"Ti 3d": 48, "Ir 5d": 21, "Ta 5d": 16, "the rest": 15}, "states_at_the_fermi_level_per_eV_per_atom_of_its_element": {"Ti 3d": 0.66, "Ta 5d": 1.12, "Ir 5d": 0.24}}, "ground_state": {"method": "r²SCAN", "program": "our DFT code", "energy_above_hull_meV_per_atom": 0, "magnetic_order": "none"}, "notes_on_the_results": {"notes": ["Within 1.5 eV of the Fermi level the density of states, per eV and atom and averaged over about 0.1 eV, is highest (1.83) at +1.35 eV. Within 1.5 eV of the Fermi level it is lowest (0.31) at +0.40 eV."]}, "run_times": {"this_property": ["Our DFT code, r²SCAN single point with density of states (12 atoms, 9×9×9 k-mesh, 17×17×17 k-mesh for the density of states): 70 s on 16 vCPUs (AMD EPYC)."]}}